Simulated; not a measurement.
{"formula": "Sr3CuNb2O9", "space_group": "C2/m", "property": "relaxed structure and formation energy", "method": {"name": "r²SCAN+U (U = 3 eV on Cu)", "program": "dft", "known_error": "On oxides, oxysalts and halides of mono- and divalent Cu in our tests, each left out of the fit of its elements' energies, it missed measured formation enthalpies by 0.02 eV per atom on average. Its competing phases and elements may have used any of our builds. Put on one zero, their energies agreed within 0.13 meV per atom in nine of ten, but about one magnetic run in fifty ended in another state."}, "notes": ["A learned potential took the relaxation's first steps, and DFT finished it. No distortion of lower symmetry was looked for, except any that an order of spins or orbitals brings, so the crystal may be unstable against one.", "The hull is built from a list of measured and predicted phases of these elements, in the same method. Most of those were relaxed by a learned potential and then loosely by DFT, which in a few left the potential's cell as it was.", "The energies of the metals with a U, and of O₂, F₂ and Cl₂, each have a shift that is fitted to measured formation enthalpies.", "A label such as Sr1 counts that element's sites, in the structure's order.", "The formation energy is relative to fcc Sr (ferromagnetic in r²SCAN, unlike the real metal; the moments lower that metal by about 8 meV per Sr atom), Cu's fitted energy, bcc Nb and O₂'s fitted energy.", "Our list of phases has no other structure of this formula, so none was compared.", "The relaxed crystal is itself among the listed phases, one from the Materials Project.", "Its gap is called direct or indirect in the zone of the magnetic cell, which is twice as large as the crystal's primitive cell and folds its bands.", "In our tests on ten oxides and oxychlorides of divalent Cu, the gap in r²SCAN with a U missed measured ones by 0.4 eV on average, and was from 1.0 too narrow to 0.4 too wide.", "r²SCAN+U can choose the wrong magnetic order, or give one to a crystal that really has none."], "caution": "Some of these results are doubtful; see the notes after them.", "values": {"formation_energy_eV_per_atom": -2.958, "energy_above_hull_meV_per_atom": 8, "band_gap_eV": 2.44, "gap_is_direct": false, "least_direct_gap_eV": 2.45, "density_g_per_cm3": 5.62, "volume_Å3_per_atom": 12.94, "magnetic_order": "antiferromagnetic", "kind_of_order_is_decided_in_this_method": true, "net_moment_μB_per_formula_unit": 0.0, "dimensions_of_bonding": 3, "is_polar": false, "nearest_neighbours_Å": {"Nb–O": 1.89, "Cu–O": 1.96, "Sr–O": 2.59}, "neighbours": {"Sr1": "12 O at 2.72 to 3.02 Å [SrO₁₂ cuboctahedron]", "Sr2": "12 O at 2.59 to 3.07 Å [SrO₁₂ cuboctahedron]", "Cu": "6 O (4 at 1.96 and 2 at 2.32 Å) [CuO₆ octahedron, uneven bonds]", "Nb": "6 O at 1.89 to 2.08 Å [NbO₆ octahedron, angles 85 to 95°]", "O1 and O2": "2 Nb at 2.06 to 2.08 Å (180° apart) and 4 Sr at 2.77 to 2.86 Å", "O3": "1 Nb at 1.89 Å, 1 Cu at 2.32 Å and 4 Sr (1 at 2.59, 2 at 2.80 and 1 at 3.02 Å)", "O4": "1 Nb at 1.92 Å, 1 Cu at 1.96 Å (Nb–O–Cu 167°) and 4 Sr (2 at 2.72, 1 at 3.01 and 1 at 3.07 Å)"}, "shortest_distances_of_other_pairs_Å": {"Sr–Nb": 3.37, "Sr–Cu": 3.46, "Cu–Nb": 3.85, "Sr–Sr": 3.92}, "lowest_mixture_of_other_formulas": [{"formula": "Sr5Nb4O15", "space_group": "P-3c1", "share_of_atoms": 0.8, "formation_energy_eV_per_atom": -3.308, "structure_is_from": "the Materials Project"}, {"formula": "SrCuO2", "space_group": "Cmcm", "share_of_atoms": 0.133, "formation_energy_eV_per_atom": -1.993, "structure_is_from": "the Materials Project"}, {"formula": "CuO", "space_group": "C2/c", "share_of_atoms": 0.067, "formation_energy_eV_per_atom": -0.813, "structure_is_from": "the Materials Project"}], "energy_above_that_mixture_meV_per_atom": 8}, "structure": {"cell": {"a": 10.012, "b": 5.56, "c": 6.984, "beta": 93.34}, "sites": [["Sr", "2a", 0, 0, 0], ["Sr", "4i", 0.332, 0, 0.6707], ["Cu", "2c", 0, 0, 0.5], ["Nb", "4i", 0.3419, 0, 0.1803], ["O", "2b", 0, 0.5, 0], ["O", "4e", 0.25, 0.25, 0], ["O", "4i", 0.1974, 0, 0.3429], ["O", "8j", 0.0645, 0.247, 0.6826]], "relaxed_in": "r²SCAN+U (U = 3 eV on Cu)", "before_relaxation": {"source": "a calculated one from the Materials Project", "space_group": "C2/m", "cell": {"a": 10.227, "b": 5.61, "c": 7.1, "beta": 94.21}, "sites": [["Sr", "2a", 0, 0, 0], ["Sr", "4i", 0.3329, 0, 0.6734], ["Cu", "2c", 0, 0, 0.5], ["Nb", "4i", 0.344, 0, 0.1809], ["O", "2b", 0, 0.5, 0], ["O", "4e", 0.25, 0.25, 0], ["O", "4i", 0.2063, 0, 0.3495], ["O", "8j", 0.0574, 0.2445, 0.6863]]}}, "notes_on_the_results": {"notes": ["Through its 12 O, Sr1 shares faces with 6 Sr, 2 Cu and 6 Nb, and corners with 12 Sr. Through its 12 O, Sr2 shares faces with 6 Sr, 3 Cu and 5 Nb, and corners with 12 Sr. Through its 6 O, Cu shares faces with 8 Sr, and corners with 6 Nb. Through its 6 O, Nb shares faces with 8 Sr, and corners with 3 Cu and 3 Nb (Nb–O–Nb 180°).", "Occupations of the d shells' natural orbitals, out of 1 for each spin, with U = 3 eV on Cu: Cu, majority 1.00 × 2, 0.99 × 3 and minority 1.00 × 2, 0.99 × 2, 0.30.", "The electrons with a U may settle in several states, and this is the lowest that a search found in this cell."]}, "run_times": {"relaxation_and_ground_state": ["The learned potential PET-MAD, first guess at the structure, which DFT may not use (15 atoms): 12 s on 4 vCPUs (AMD EPYC).", "r²SCAN+U single point, 7 runs (15 atoms): from 11 s (48 k-points, light settings) to 25 s (48 k-points, spin-polarised) on 4 vCPUs (AMD EPYC), summing to 2.3 min.", "r²SCAN+U single point, 9 runs (spin-polarised): from 11 s (30 atoms, 32 k-points, light settings) to 50 s (30 atoms, 120 k-points) on 16 vCPUs, summing to 3.0 min.", "r²SCAN+U search for the lowest filling of the orbitals, 2 runs (spin-polarised, light settings): 12 s (15 atoms, 18 k-points) and 16 s (30 atoms, 8 k-points) on 4 vCPUs (AMD EPYC).", "r²SCAN+U relaxation (15 atoms, 48 k-points, spin-polarised, 6 steps): 16 s on 16 vCPUs (AMD EPYC).", "r²SCAN+U single point with band energies, 2 runs (30 atoms, 120 k-points, spin-polarised): 50 s (bands at 44 k-points) and 74 s (bands at 114 k-points) on 16 vCPUs (AMD EPYC).", "Together these used 96 vCPU-minutes."]}}